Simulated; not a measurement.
{"formula": "SrCa8Ir2", "space_group": "C2/m", "property": "optical response and colour of a metal", "method": {"name": "r²SCAN", "program": "dft", "known_error": "In our tests on 21 metals, its reflectance near 633 nm missed the measured one by 4 percentage points in the median, but by 19 to 28 in copper, TiN and AuAl₂, and in an earlier test by 38 in VN."}, "notes": ["The spectrum is that of independent particles, without local fields or spin–orbit coupling. The free electrons' damping isn't calculated, but taken as 0.1 eV. The transitions between bands are smeared by 0.1 eV, and their lifetimes, which would smooth peaks and dips, are left out.", "A reflectance is a flat surface's at normal incidence, and the colour is that of its mirror reflection in daylight. They and ε are means over polarisations. The film is free-standing and has that mean ε, and the sunlight is AM1.5G. The sphere is far smaller than the wavelength, and a value for a range is a mean over photon energy.", "The lowest plasmon is taken as the first energy at which ε₁ rises through zero with an ε₂ under 2, or under 5 if that zero is sharp. The strongest peak of energy loss can lie far higher. Over 8 eV ε₁ often grazes zero, so the plasmon can be many eV wide, and another zero could have counted. Its energy hasn't been tested against measurement."], "structure": {"cell": {"a": 21.853, "b": 4.174, "c": 9.262, "beta": 115.24}, "sites": [["Sr", "2a", 0, 0, 0], ["Ca", "4i", 0.1184, 0, 0.4941], ["Ca", "4i", 0.1862, 0, 0.9363], ["Ca", "4i", 0.2894, 0, 0.7092], ["Ca", "4i", 0.4464, 0, 0.2897], ["Ir", "4i", 0.3061, 0, 0.2759]], "relaxed_in": "r²SCAN", "starting_structure": "a calculated one from the Alexandria database"}, "values": {"unscreened_plasma_energy_of_free_electrons_eV": 2.41, "least_unscreened_plasma_energy_over_polarisations_eV": 2.29, "polarisation_of_plasmon_and_onset": "none, as they are those of the mean ε", "lowest_plasmon_eV": 9.37, "interband_onset_eV": null, "reflectance_percent": {"450 nm": 48, "550 nm": 51, "633 nm": 55, "650 nm": 56}, "permittivity_at_633_nm": {"ε1": -4.8, "ε2": 9.0}, "interband_ε2": {"0.5 eV": 72, "0.75 eV": 43, "1 eV": 29, "1.25 eV": 17, "1.5 eV": 12, "2 eV": 8.7, "3 eV": 4.9, "5 eV": 2.5}, "plasmonic_quality_−ε1/ε2_at_633_nm": 0.53, "colour_CIELAB": {"L*": 77, "a*": 2, "b*": 4, "C*": 4}, "sunlight_absorbed_by_an_opaque_piece_percent": 41, "daylight_through_a_10_nm_film_percent": 46, "width_of_hyperbolic_range_eV": 0.0, "absorption_of_a_small_sphere_in_water_um2_per_um3": {"400 to 700 nm": 40, "700 to 1350 nm": 8.2}, "mean_interband_ε2_from_800_to_2500_nm": 31}, "ground_state": {"method": "r²SCAN", "program": "dft", "energy_above_hull_meV_per_atom": 53, "magnetic_order": "none"}, "notes_on_the_results": {"notes": ["The free electrons' plasma energy is 2.41 eV (2.5 along b, 2.4 nearly perpendicular to the ab plane and 2.3 at 7° from a). With the transitions between bands, the lowest plasmon lies at 9.37 eV, where the mean ε₁ rises through zero and ε₂, with the free electrons' part, is 0.62.", "The mean ε₂ of the transitions between bands is already over 1 at 0.3 eV, the lowest energy that is looked at, so no onset is given. A clear window, in which it stays under 1 just above the plasmon, is looked for only where the plasmon lies under 5 eV.", "At 633 nm, depending on the polarisation, the reflectance runs from 52 to 59%, a contrast of 7 points.", "The absorption of a small sphere of it in water has no strong, clear peak between 0.5 and 5 eV, but rises to 100 μm² per μm³ by 5 eV. The sphere's plasmon needs ε₁ near −3.5 and a small ε₂.", "From 5.70 eV to 5.95 eV, ε₁ is negative for one polarisation and positive for another, and that is the widest of several such stretches. But to count as hyperbolic it has to be larger in size than ε₂ in both, and no such range is 0.05 eV wide. Within that stretch it comes nearest at 5.84 eV, where ε is −0.71 + 2.3i at 40° from a and 0.24 + 2.7i along b."]}, "run_times": {"this_property": ["r²SCAN single point with independent-particle optics (11 atoms, 192 k-points, 96-point k-mesh for the optics, 221 bands, k·p interpolation between the k-points): 80 s on 16 vCPUs (AMD EPYC)."]}}